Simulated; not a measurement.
{"formula": "Ge7Si9", "space_group": "Pm", "property": "spin–orbit splittings at the band edges", "method": {"name": "r²SCAN with spin–orbit coupling", "program": "dft", "known_error": "In our tests on 11 semiconductors with no atom heavier than tellurium, r²SCAN's split-off energies were typically 5% under the measured ones (in Carrier and Wei, arXiv:cond-mat/0403409), while its gaps are usually too narrow, and its spin splittings have had only one test against measurement (Sakano et al., arXiv:1205.3005)."}, "notes": ["The bands, and so the gap, were made self-consistent with spin–orbit coupling, with no atom moved.", "Coordinates of k are in the reciprocal axes of the conventional cell."], "caution": "Some of these results are doubtful; see the notes after them.", "values": {"r²SCAN_gap_without_the_coupling_eV": 0.66, "r²SCAN_gap_with_the_coupling_eV": 0.62, "valence_top_at": "Γ", "conduction_bottom_at": "near k = (0.01, 0.39, 0.49)", "valence_spin_splitting_meV": 0, "valence_spin_splitting_coefficient_α_eV_Å": "under 0.05", "conduction_spin_splitting_meV": 1}, "structure": {"cell": {"a": 11.069, "b": 3.915, "c": 15.656, "beta": 90}, "sites": [["Ge", "1a", 0, 0, 0], ["Ge", "1a", 0.0033, 0, 0.4967], ["Ge", "1a", 0.0076, 0, 0.2487], ["Ge", "1a", 0.1261, 0, 0.6267], ["Ge", "1a", 0.1308, 0, 0.8733], ["Ge", "1a", 0.4998, 0, 0.4986], ["Ge", "1a", 0.6266, 0, 0.6267], ["Ge", "1a", 0.6306, 0, 0.3724], ["Ge", "1b", 0.253, 0.5, 0.1226], ["Ge", "1b", 0.2568, 0.5, 0.6262], ["Ge", "1b", 0.3813, 0.5, 0.2502], ["Ge", "1b", 0.3837, 0.5, 0.9964], ["Ge", "1b", 0.7574, 0.5, 0.625], ["Ge", "1b", 0.8768, 0.5, 0.2483], ["Si", "1a", 0.1286, 0, 0.1228], ["Si", "1a", 0.1329, 0, 0.3737], ["Si", "1a", 0.5038, 0, 0.7532], ["Si", "1a", 0.5066, 0, 0.2467], ["Si", "1a", 0.5094, 0, 0.9981], ["Si", "1a", 0.6292, 0, 0.123], ["Si", "1a", 0.6314, 0, 0.8745], ["Si", "1a", 1.0005, 0, 0.7511], ["Si", "1b", 0.2536, 0.5, 0.3751], ["Si", "1b", 0.2565, 0.5, 0.8725], ["Si", "1b", 0.3753, 0.5, 0.4983], ["Si", "1b", 0.3824, 0.5, 0.7516], ["Si", "1b", 0.751, 0.5, 0.1225], ["Si", "1b", 0.7534, 0.5, 0.874], ["Si", "1b", 0.7551, 0.5, 0.3749], ["Si", "1b", 0.8739, 0.5, 0.9989], ["Si", "1b", 0.8781, 0.5, 0.4972], ["Si", "1b", 0.8799, 0.5, 0.7521]], "relaxed_in": "r²SCAN", "starting_structure": "a calculated one from the Open Quantum Materials Database"}, "ground_state": {"method": "r²SCAN", "program": "dft", "energy_above_hull_meV_per_atom": 9, "magnetic_order": "none"}, "notes_on_the_results": {"notes": ["Without the coupling, the valence edge at Γ has three levels within 55 meV. With it, the second pair of levels there lies 38 meV lower than the first, and the third 184 meV lower. The closest fit to one threefold level has a split-off energy of 160 meV. That doesn't count as a value, since without the coupling another level lies only 239 meV beyond them, and may be among those pairs.", "Without the coupling, the conduction edge isn't a threefold level that lies clear of the other bands, so it gets no split-off energy.", "Spins at the valence edge: the band's two branches lie within 1 meV of each other. Near Γ they have no splitting that is linear in k, or one with a coefficient under 0.05 eV Å. The fit gives about 0.011, which is too small to be resolved here.", "Spins at the conduction edge: the band's two branches lie within 1 meV of each other. The edge lies 0.173 Å⁻¹ from the zone-boundary point k = (0, 0.5, 0.5), where time reversal makes them meet, and 331 meV lower than the band there. That is more than the splitting, so the edge has been moved by something else, and no linear coefficient describes it. Close to that point the band's branches part by 2αk, with α of 0.14 eV Å along [0 1 0] and next to nothing across it, which doesn't count as the edge's.", "The remaining notes are on the crystal's structure and ground state.", "At its size, the gap in r²SCAN is typically 20 to 40% too narrow, by our tests, and can be under half the real one."]}, "run_times": {"this_property": ["r²SCAN+SOC single point with band energies (32 atoms, 24 k-points, with a search for the band edges over many further k-points): 4.2 min on 16 vCPUs (AMD EPYC)."]}}